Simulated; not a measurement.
{"formula": "Cs2SrCd2S4", "space_group": "C2/m", "property": "refractive index and optical absorption", "method": {"name": "r²SCAN+rVV10 by independent particles, moved to HSE06's gap, without excitons, local fields, phonons or spin–orbit coupling", "program": "dft", "known_error": "In our tests on 54 crystals with direct gaps over 1.2 eV, it missed the refractive index measured below the gap by 3% on average, while Abbe numbers were about a quarter too high, and absorption near the edge was often only half the measured."}, "notes": ["The onsets share the error of HSE06's gap. In our tests on 150 semiconductors to which it gave 1 to 4 eV, HSE06 missed the measured gap by 0.3 eV on average, and was up to about 1 eV too narrow in ionic ones.", "The remaining notes are on the crystal's structure and ground state.", "The gap in r²SCAN+rVV10 is typically 20 to 30% too narrow, by our tests."], "values": {"refractive_index_at_long_wavelengths": 2.09, "electronic_permittivity": 4.37, "refractive_index_at_589_nm": 2.18, "refractive_index_at_589_nm_by_polarisation": {"at 8° from c": 2.14, "along b": 2.19, "nearly perpendicular to the bc plane": 2.21}, "birefringence_at_long_wavelengths": 0.06, "birefringence_at_589_nm": 0.068, "abbe_number": 15, "onset_of_direct_absorption_at_1_per_μm_eV": 3.05, "onset_above_band_gap_eV": 0.09, "onset_of_direct_absorption_at_10_per_μm_eV": 4.23, "direct_absorption_at_589_nm_per_μm": 0, "efficiency_of_an_ideal_solar_cell_0.5_μm_thick_by_direct_absorption_percent": 3.9}, "structure": {"cell": {"a": 16.247, "b": 4.286, "c": 8.155, "beta": 108.84}, "sites": [["Cs", "4i", 0.1272, 0, 0.5424], ["Sr", "2a", 0, 0, 0], ["Cd", "4i", 0.3302, 0, 0.0255], ["S", "4i", 0.2043, 0, 0.1656], ["S", "4i", 0.4788, 0, 0.2352]], "relaxed_in": "r²SCAN+rVV10", "starting_structure": "a calculated one from the Alexandria database"}, "ground_state": {"method": "r²SCAN+rVV10", "program": "dft", "energy_above_hull_meV_per_atom": 5, "magnetic_order": "none"}, "notes_on_the_results": {"notes": ["Every transition is moved up by 0.61 eV, which makes the least direct gap 2.96 eV, as in HSE06. That is also its band gap.", "The transition across r²SCAN+rVV10's least direct gap, at Γ, is allowed: its Kane energy 2|p|²/m is 1.22 eV, as a mean over polarisations. Another strong transition lies only 0.06 eV higher, and isn't counted.", "Some polarisation reaches 1 per μm at 2.99 eV, and at 3.35 eV all of them do, a spread of 0.36 eV. The first polarisation lies at 11° from c and the last at 37° from a, 83° apart.", "Up to 10 eV, the mean ε₂, smoothed by 0.1 eV, has a peak of 6.6 at 6.0 eV.", "Sunlight (AM1.5G) offers 2.1 mA/cm² above the band gap of 2.96 eV, of which a film 500 nm thick on a mirror, with no reflection at its front, absorbs 1.6. With only the radiative loss of a perfect absorber with that gap, a film's efficiency would be 3.9%."]}, "run_times": {"this_property": ["HSE06 single point with band energies (9 atoms, 36 k-points, bands at 3 k-points): 14 s on 16 vCPUs (AMD EPYC).", "r²SCAN+rVV10 single point with independent-particle optics (9 atoms, 80 k-points, 99 bands, k·p interpolation between the k-points): 48 s on 4 vCPUs (AMD EPYC).", "r²SCAN+rVV10 single point with independent-particle optics (9 atoms, 80 k-points, 1 k-point for the optics, 23 empty bands): 31 s on 4 vCPUs (AMD EPYC).", "Together these used 9.0 vCPU-minutes."]}}